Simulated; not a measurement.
{"formula": "BaMg2Ag4Al", "space_group": "R-3m", "property": "optical response and colour of a metal", "method": {"name": "r²SCAN", "program": "dft", "known_error": "In our tests on 21 metals, its reflectance near 633 nm missed the measured one by 4 percentage points in the median, but by 19 to 28 in copper, TiN and AuAl₂, and in an earlier test by 38 in VN."}, "notes": ["The spectrum is that of independent particles, without local fields or spin–orbit coupling. The free electrons' damping isn't calculated, but taken as 0.1 eV. The transitions between bands are smeared by 0.1 eV, and their lifetimes, which would smooth peaks and dips, are left out.", "A reflectance is a flat surface's at normal incidence, and the colour is that of its mirror reflection in daylight. They and ε are means over polarisations. The film is free-standing and has that mean ε, and the sunlight is AM1.5G. The sphere is far smaller than the wavelength, and a value for a range is a mean over photon energy. The dip is the lowest clear local minimum from 390 to 750 nm, and its place is only rough.", "r²SCAN puts the filled d bands of Ag too high, so any transitions from them begin too low, in a true metal by some tenths of an eV.", "The lowest plasmon is taken as the first energy at which ε₁ rises through zero with an ε₂ under 2, or under 5 if that zero is sharp. The strongest peak of energy loss can lie far higher. Over 8 eV ε₁ often grazes zero, so the plasmon can be many eV wide, and another zero could have counted. Its energy hasn't been tested against measurement."], "values": {"unscreened_plasma_energy_of_free_electrons_eV": 5.09, "least_unscreened_plasma_energy_over_polarisations_eV": 3.7, "polarisation_of_plasmon_and_onset": "across c", "lowest_plasmon_eV": 8.13, "interband_onset_eV": null, "reflectance_percent": {"450 nm": 71, "550 nm": 59, "633 nm": 57, "650 nm": 60}, "permittivity_at_633_nm": {"ε1": -6.2, "ε2": 12}, "dip_in_reflectance": {"wavelength_nm": 610, "reflectance_percent": 55}, "interband_ε2": {"0.5 eV": 59, "0.75 eV": 35, "1 eV": 29, "1.25 eV": 22, "1.5 eV": 19, "2 eV": 12, "3 eV": 5.8, "5 eV": 2.5}, "plasmonic_quality_−ε1/ε2_at_633_nm": 0.51, "colour_CIELAB": {"L*": 81, "a*": 0, "b*": -9, "C*": 9}, "sunlight_absorbed_by_an_opaque_piece_percent": 29, "daylight_through_a_10_nm_film_percent": 27, "width_of_hyperbolic_range_eV": 0.0, "absorption_of_a_small_sphere_in_water_um2_per_um3": {"400 to 700 nm": 20, "700 to 1350 nm": 4.3}, "mean_interband_ε2_from_800_to_2500_nm": 30}, "structure": {"cell": {"a": 4.601, "c": 29.902}, "sites": [["Ba", "3a", 0, 0, 0], ["Mg", "6c", 0, 0, 0.2318], ["Ag", "6c", 0, 0, 0.1366], ["Ag", "6c", 0, 0, 0.4117], ["Al", "3b", 0, 0, 0.5]], "relaxed_in": "r²SCAN", "starting_structure": "a calculated one from the Alexandria database"}, "ground_state": {"method": "r²SCAN", "program": "dft", "energy_above_hull_meV_per_atom": 111, "magnetic_order": "none"}, "notes_on_the_results": {"notes": ["The free electrons' plasma energy is 5.09 eV (5.7 across c and 3.7 along c). The plasmon is given for light polarised across c, where the crystal conducts best. With the transitions between bands, the lowest plasmon lies at 8.13 eV, where that polarisation's ε₁ rises through zero and ε₂, with the free electrons' part, is 1.2.", "Up to 8 eV, the mean ε₂ of the transitions between bands has a local peak of 16 at 2.2 eV. For light polarised across c, the ε₂ of the transitions between bands is already over 1 at 0.3 eV, the lowest energy that is looked at, so no onset is given. A clear window, in which it stays under 1 just above the plasmon, is looked for only where the plasmon lies under 5 eV.", "At 633 nm, by axis, ε is −4.4 + 10i across c and −9.9 + 17i along c. Depending on the polarisation, it reflects 54% across c and 65% along c, a contrast of 11 points.", "Between 0.5 and 5 eV, a small sphere of it in water absorbs with its most prominent peak at 4.28 eV, where its cross-section for each volume is 166 μm² per μm³ and ε is −2.8 + 2.2i for the polarisation that absorbs most. The sphere's plasmon needs ε₁ near −3.5 and a small ε₂.", "From 0.83 eV to 1.29 eV, ε₁ is negative for one polarisation and positive for another. But to count as hyperbolic it has to be larger in size than ε₂ in both, and no such range is 0.05 eV wide. Within that stretch it comes nearest at 1.16 eV, where ε is −35 + 18i across c and 3.3 + 38i along c."]}, "run_times": {"this_property": ["r²SCAN single point with independent-particle optics (8 atoms, 392 k-points, 113 bands, k·p interpolation between the k-points): 1.7 min on 4 vCPUs (Intel Xeon)."]}}